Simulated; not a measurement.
{"formula": "Na4SnS4", "space_group": "P-42_1c", "property": "refractive index and optical absorption", "method": {"name": "r²SCAN by independent particles, moved to HSE06's gap, without excitons, local fields, phonons or spin–orbit coupling", "program": "dft", "known_error": "In our tests on 54 crystals with direct gaps over 1.2 eV, it missed the refractive index measured below the gap by 3% on average, while Abbe numbers were about a quarter too high, and absorption near the edge was often only half the measured."}, "notes": ["The onsets share the error of HSE06's gap. In our tests on 150 semiconductors to which it gave 1 to 4 eV, HSE06 missed the measured gap by 0.3 eV on average, and was up to about 1 eV too narrow in ionic ones.", "The remaining notes are on the crystal's structure and ground state.", "The gap in r²SCAN is typically 20 to 30% too narrow, by our tests."], "values": {"refractive_index_at_long_wavelengths": 2.01, "electronic_permittivity": 4.04, "refractive_index_at_589_nm": 2.1, "refractive_index_at_589_nm_by_polarisation": {"across c": 2.1, "along c": 2.09}, "birefringence_at_long_wavelengths": 0.013, "birefringence_at_589_nm": 0.01, "abbe_number": 15, "onset_of_direct_absorption_at_1_per_μm_eV": 3.36, "onset_above_band_gap_eV": 0.17, "onset_of_direct_absorption_at_10_per_μm_eV": 3.93, "direct_absorption_at_589_nm_per_μm": 0, "efficiency_of_an_ideal_solar_cell_0.5_μm_thick_by_direct_absorption_percent": 2.1}, "structure": {"cell": {"a": 7.827, "c": 6.965}, "sites": [["Na", "8e", 0.0925, 0.303, 0.4702], ["Sn", "2a", 0, 0, 0], ["S", "8e", 0.0943, 0.7605, 0.8107]], "relaxed_in": "r²SCAN", "starting_structure": "a calculated one from the Materials Project"}, "ground_state": {"method": "r²SCAN", "program": "dft", "energy_above_hull_meV_per_atom": 0, "magnetic_order": "none"}, "notes_on_the_results": {"notes": ["Every transition is moved up by 0.55 eV, which makes the least direct gap 3.20 eV, as in HSE06. That is also its band gap.", "The transition across r²SCAN's least direct gap, at Γ, is allowed: its Kane energy 2|p|²/m is 1.25 eV, as a mean over polarisations (1.9 across c and 0.00 along c). That is summed over the 2 transitions within about 0.03 eV of the lowest.", "Some polarisation reaches 1 per μm at 3.27 eV, and at 3.44 eV all of them do, a spread of 0.17 eV. By axis, it is first reached at 3.27 eV across c and 3.44 eV along c.", "Up to 10 eV, the mean ε₂, smoothed, has peaks of 3.2 at 4.4 eV, 7.1 at 6.8 eV and 6.2 at 7.7 eV.", "Sunlight (AM1.5G) offers 1.1 mA/cm² above the band gap of 3.20 eV, of which a film 500 nm thick on a mirror, with no reflection at its front, absorbs 0.8. With only the radiative loss of a perfect absorber with that gap, a film's efficiency would be 2.1%."]}, "run_times": {"this_property": ["HSE06 single point with band energies (18 atoms, 36 k-points, bands at 3 k-points): 42 s on 16 vCPUs (Intel Xeon).", "r²SCAN single point with independent-particle optics, 2 runs (18 atoms, 36 k-points): 26 s (1 k-point for the optics, 36 empty bands) and 5.3 min (79 empty bands) on 4 vCPUs (AMD EPYC).", "Together these used 34 vCPU-minutes."]}}